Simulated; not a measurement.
{"formula": "CsReF8", "space_group": "P4/nmm", "property": "Seebeck coefficient against doping and temperature", "of": {"carriers": "holes"}, "method": {"name": "Boltzmann equation at a constant relaxation time, on r²SCAN's bands with spin–orbit coupling", "program": "The DFT code and BoltzTraP2 26.3.1", "known_error": "In our only tests with gaps over 1 eV in r²SCAN, on three oxides and TiCoSb, whose gaps reach 2.2 eV, it fell short of all 14 measured coefficients, typically by a third."}, "notes": ["BoltzTraP2 interpolated the bands from 24 k-points that symmetry leaves distinct, and misses further points near the edges by about 1 meV.", "Each mass is that of one parabolic band with as many holes and the same conductivity or Seebeck coefficient.", "The values without an axis are for grains of all orientations side by side.", "While one sign of carrier conducts, the coefficient depends on how the relaxation time changes with energy, and not on its length. The second set of values has scattering in proportion to the density of states, which in doped crystals missed measurements by more, nearly always falling short, and sometimes had the wrong sign.", "Doping only moves the Fermi level in the static crystal's bands, which is crude at 10²¹ per cm³. Phonon drag and polarons are left out, and whether the crystal can be so doped or so heated isn't calculated.", "The remaining notes are on the crystal's structure and ground state.", "The gap of a halide in r²SCAN is typically 25 to 35% too narrow, by our tests."], "caution": "Some of these results are doubtful; see the notes after them.", "values": {"net_doping_per_cm3": [1e+18, 1e+19, 1e+20, 1e+21], "seebeck_coefficient_microvolt_per_K": {"300 K": [840, 642, 443, 239], "600 K": [833, 635, 436, 232], "900 K": [839, 641, 442, 240]}, "seebeck_coefficient_with_scattering_by_density_of_states_microvolt_per_K": {"300 K": [880, 682, 483, 280], "600 K": [857, 658, 459, 255], "900 K": [853, 654, 456, 252]}, "seebeck_coefficient_by_axis_microvolt_per_K": {"a": {"300 K": [840, 642, 443, 239], "600 K": [833, 635, 436, 232], "900 K": [835, 637, 438, 234]}, "c": {"300 K": [840, 642, 443, 239], "600 K": [834, 635, 436, 232], "900 K": [850, 652, 453, 252]}}, "conductivity_over_relaxation_time_1e18_per_ohm_m_s": {"300 K": [0.00039, 0.0039, 0.039, 0.38], "600 K": [0.00025, 0.0025, 0.025, 0.24], "900 K": [0.00019, 0.0019, 0.018, 0.18]}, "conductivity_over_relaxation_time_by_axis_1e18_per_ohm_m_s": {"a": {"300 K": [0.00041, 0.0041, 0.041, 0.4], "600 K": [0.00026, 0.0026, 0.026, 0.25], "900 K": [0.00019, 0.0019, 0.019, 0.18]}, "c": {"300 K": [0.00035, 0.0035, 0.035, 0.33], "600 K": [0.00022, 0.0022, 0.022, 0.21], "900 K": [0.00017, 0.0017, 0.017, 0.16]}}, "fermi_level_below_the_valence_band_top_eV": {"300 K": [-0.22, -0.16, -0.1, -0.04], "600 K": [-0.47, -0.35, -0.23, -0.1], "900 K": [-0.71, -0.53, -0.35, -0.17]}, "conductivity_mass_in_electron_masses": {"300 K": [72, 72, 72, 75], "600 K": [110, 110, 110, 120], "900 K": [150, 150, 150, 160]}, "seebeck_mass_in_electron_masses": {"300 K": [15, 15, 15, 13], "600 K": [6.9, 6.9, 6.9, 6.3], "900 K": [4.9, 4.9, 4.8, 4.5]}, "highest_power_factor_over_relaxation_time_1e10_W_per_m_K2_s": {"300 K": 2.2, "600 K": 1.3, "900 K": 1.0}, "doping_at_that_power_factor_per_cm3": {"300 K": 1e+21, "600 K": 1e+21, "900 K": 1e+21}, "seebeck_coefficient_at_that_power_factor_microvolt_per_K": {"300 K": 239, "600 K": 232, "900 K": 240}, "gap_of_these_bands_eV": 2.25}, "structure": {"origin_choice": 2, "cell": {"a": 7.871, "c": 5.106}, "sites": [["Cs", "2a", 0.75, 0.25, 0], ["Re", "2c", 0.25, 0.25, 0.3856], ["F", "8i", 0.25, 0.0467, 0.583], ["F", "8j", 0.1068, 0.1068, 0.1816]], "relaxed_in": "r²SCAN", "starting_structure": "a calculated one from the Materials Project"}, "ground_state": {"method": "r²SCAN", "program": "dft", "energy_above_hull_meV_per_atom": 0, "magnetic_order": "none"}, "notes_on_the_results": {"notes": ["The holes are so heavy that they may hop rather than move in bands, which the calculation assumes.", "The bands have a gap of 2.25 eV, against a gap of 2.26 eV without spin–orbit coupling.", "Within 0.3 eV of their top, the valence bands have maxima at Z (one valley) and at M (one valley, 0.01 eV lower). Valleys with a barrier of under 15 meV between them count as one.", "The highest power factor is sought among the dopings of 10¹⁷ to 10²¹ per cm³ that give the coefficient the carriers' own sign, and leave the Fermi level within 0.5 eV of the gap. At 300, 600 and 900 K it is still rising at one of those limits."]}, "run_times": {"this_property": ["r²SCAN+SOC single point with band energies, 2 runs (20 atoms, 45 k-points): 28 s (bands at 24 k-points) and 43 s (bands at 40 k-points) on 16 vCPUs (Intel Xeon).", "BoltzTraP2, band interpolation and Boltzmann transport (20 atoms, 20 bands, 24 irreducible k-points): 2 s on 4 vCPUs (AMD EPYC).", "BoltzTraP2, band interpolation and search for valleys (20 atoms, 20 bands, 24 irreducible k-points): 1 s on 4 vCPUs (AMD EPYC).", "Together these used 19 vCPU-minutes."]}}